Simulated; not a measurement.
{"step": "C2H4* → CH2CH* + H*", "face": "tetragonal MoSi₂(112)", "about": "Part of a network of reactions for the thermal atomic layer deposition of MoSi2 on itself. The slab was cut from the crystal at rev-vdW-DF2's lattice (a = 3.215, c = 7.867 Å), and is 8.3 Å thick, with its lowest 57% of atoms held and Si outermost. In rev-vdW-DF2 it had the lowest surface energy of 19 endings of 9 low-index faces that aren't polar, each in its smallest cell, at chemical potentials midway between those of the film's equilibria with its two neighbouring solids. In rev-vdW-DF2's tests of this slab with Cl, CO and an adatom, a finer k-mesh than the energies' moved an energy of adsorption by up to 0.02 eV (1.8%), a wider cell (where the site was the same) by 0.03 eV (2.3%), and more held layers by 0.09 eV (7.4%), where the percentages are of those energies' mean size. Its outer atoms shift off their symmetric places, in patterns that lie within 0.02 eV a cell of one another. The film is taken to be this form of the crystal, though it may grow in another, or be amorphous.", "method": "Plane-wave PAW DFT in our DFT code. rev-vdW-DF2 made the structures and vibrations, from starts that learned potentials proposed, and r²SCAN+rVV10, optB88-vdW and RPBE are single points on those structures. optB88-vdW is close kin to rev-vdW-DF2, so their agreement shows little, and RPBE has no dispersion, so it binds large fragments too weakly. A star marks what is adsorbed. Each fragment is alone in its cell on a clean face, where a film that grows is crowded and rough. Energies are electronic, with no zero-point energy unless they say so. The slab is Mo24Si60, with its lowest 48 atoms held, in a cell of 1.24 nm² by 25 Å, with a dipole correction. Its k-mesh is 2×2 shifted for structures and 3×3 for energies, which are extrapolated from a Gaussian smearing of 0.2 eV. Each energy had a search for lower electronic states. rev-vdW-DF2's also tested for a magnet, and the other methods have spin only where it found one. Wavenumbers are with the slab held still, so by the reduced mass the stretch of a bond to one of its atoms is too low, by up to about half where that atom is much the lighter. Reactants and products are each at their lowest found, and apart, from runs that aren't among those timed here. Free molecules and solids were relaxed in rev-vdW-DF2 too, in cells and meshes of their own, and each method has one cutoff for them and the slab. Atoms count as bonded within 1.22 times the sum of their covalent radii plus 0.1 Å, and hollows of different stacking aren't told apart.", "search": "The learned potential PET-MAD began 18 scans and 40 guesses with the bonds half made, and refined the lowest, which it also tried at 24 other places. Another learned potential climbed from 32 copies of the lowest tops. DFT tried 2 of the lowest paths, and a lower one may exist. Moves between sites and conformers are taken to be faster than the step. One calculator jumped between all these structures, which is the likely cause of any warning on its trajectory's energy.", "known_errors": ["Against 15 barriers of small molecules on Ru, Rh, Ir and NiAl, derived from measurements (three are those of functionals that match molecular beams, one of them RPBE), the mean absolute error was 0.41 eV (46% of the mean size) in rev-vdW-DF2, 0.50 (55%) in r²SCAN+rVV10, 0.35 (39%) in optB88-vdW and 0.16 (18%) in RPBE. On average rev-vdW-DF2 put the 7 from the gas 0.56 eV (77%) too low, the 5 splittings on the surface 0.29 eV (31%) too low and the 3 recombinations 0.28 eV (22%) too high. In rev-vdW-DF2, 29 differences between them of over 0.2 eV (0.87 on average) were 58% off, and 86% had the right sign. So rev-vdW-DF2 missed our pass mark (0.2 eV and 25%, with differences under 50% off and 85% right in sign). RPBE met it. Trends between faces are barely tested. No measured case had a halogen, a precursor or a large ligand, or was on Mo or a silicide.", "A random 162 steps were searched again on PET-MAD alone, about three times as hard and from another seed. In rev-vdW-DF2 its top was over 0.1 eV lower (about 14% of a typical barrier) in 24, and that much higher in 11. Only 10 of the lower ones were converged saddles that lead to the products, and those were at most 0.5 eV lower.", "As a test of the program alone, VASP made r²SCAN+rVV10 single points on the same structures for 1099 steps of smaller fragments without spin. Its barriers differed from our DFT code's by a mean 0.004 eV (0.6% of their mean size), and by at most 0.03."], "outcome": "The top is a saddle that was converged on DFT's forces, with a negative curvature along its mode. DFT relaxations from its two sides gave the structures before and after it. Those could stop at 0.05 eV/Å, so either may be a shelf and no true minimum.", "top_above_the_reactants_eV": {"rev-vdW-DF2": 1.19, "r²SCAN+rVV10": 1.27, "optB88-vdW": 1.26, "RPBE": 1.33, "range": "0.14 eV, 11% of their mean size (0.08 eV without RPBE)"}, "top_above_the_free_molecule_eV": {"rev-vdW-DF2": -0.12, "r²SCAN+rVV10": -0.24, "optB88-vdW": -0.03, "RPBE": 0.62, "range": "0.86 eV, 341% of their mean size (0.21 eV without RPBE)", "signs": "differ, but only by RPBE's"}, "reaction_energy_eV": {"rev-vdW-DF2": 0.19, "r²SCAN+rVV10": 0.21, "optB88-vdW": 0.11, "RPBE": -0.01, "range": "0.22 eV, 169% of their mean size (0.10 eV without RPBE)", "signs": "too near zero to tell"}, "rates": {"about": "By transition-state theory, at kT/h over the highest in free energy of the top and the two sides, with no tunnelling, diffusion or count of equivalent paths. Where two fragments meet, a constant is per site, and is to be multiplied by both coverages. The adsorbate's atoms vibrate harmonically on a rigid slab, with imaginary modes and those under 50 cm⁻¹ raised to that, which understates the entropy of what is loosely bound.", "°C": [200, 300, 400], "forward": {"rev-vdW-DF2_zero_point_change_to_the_top_eV": -0.17, "rev-vdW-DF2_prefactor_over_the_top_at_300_°C_per_s": "4.2e+12", "log10_rate_constant_per_s": {"rev-vdW-DF2": [1.7, 3.7, 5.0], "r²SCAN+rVV10": [0.8, 2.9, 4.4], "optB88-vdW": [1.0, 3.1, 4.5], "RPBE": [0.2, 2.4, 4.0], "range": [1.5, 1.3, 1.0], "range_without_RPBE": [0.9, 0.8, 0.6]}}, "backward": {"rev-vdW-DF2_zero_point_change_to_the_top_eV": -0.05, "rev-vdW-DF2_prefactor_over_the_top_at_300_°C_per_s": "3.6e+11", "log10_rate_constant_per_s": {"rev-vdW-DF2": [1.4, 3.2, 4.4], "r²SCAN+rVV10": [0.8, 2.6, 3.9], "optB88-vdW": [-0.2, 1.9, 3.3], "RPBE": [-2.1, 0.3, 1.9], "range": [3.5, 2.9, 2.5], "range_without_RPBE": [1.6, 1.3, 1.1]}}, "from_the_gas": {"about": "Of an ideal gas that is trapped at every collision, and then either leaves or takes this step, on 15 sites a nm².", "collisions_per_site_and_s_at_10_Pa": [15000.0, 14000.0, 13000.0], "log10_chance_per_collision": {"rev-vdW-DF2": [-2.1, -2.4, -2.6], "r²SCAN+rVV10": [-0.8, -1.4, -1.7], "optB88-vdW": [-3.0, -3.2, -3.3], "RPBE": [-10.0, -8.9, -8.2], "range": [9.2, 7.5, 6.5], "range_without_RPBE": [2.2, 1.8, 1.6]}}}, "in_rev-vdW-DF2": {"apart": {"C2H4*": "C to 1 Si (×2)", "CH2CH*": "C to 1 Si", "H*": "H to 1 Si"}, "along_the_path": {"before": {"eV_against_the_top_on_the_structures_mesh": -1.15, "parting_C1–H3_Å": 1.1, "bonded": "C to 1 Si (×2)"}, "top": {"eV_against_the_top_on_the_structures_mesh": 0.0, "parting_C1–H3_Å": 1.77, "bonded": "C to 1 Mo and 1 Si; H to 1 Mo and 1 Si; C to 1 Si"}, "after": {"eV_against_the_top_on_the_structures_mesh": -0.28, "parting_C1–H3_Å": 2.61, "bonded": "C to 1 Mo and 1 Si; H to 1 Mo and 1 Si; C to 1 Si"}}, "at_the_top": {"bonds_to_the_slab_Å": {"C1–Si(s)": [1.86], "C1–Mo(s)": [2.42], "H3–Si(s)": [1.82], "H3–Mo(s)": [1.83], "C4–Si(s)": [1.9]}, "own_bonds_Å": {"C1–H2": 1.1, "C1–C4": 1.52, "C4–H5": 1.1, "C4–H6": 1.1}, "bader_charge_e": -1.71, "bader_charges_e": {"C1": -0.92, "H2": 0.03, "H3": -0.23, "C4": -0.62, "H5": 0.01, "H6": 0.02}, "work_function_eV": {"clean": 4.58, "with_it": 4.34}, "d_band_centre_of_the_bonded_atoms_when_clean_eV": -0.28, "largest_move_of_a_slab_atom_Å": 0.72, "wavenumbers_cm-1": "667i 191 274 371 476 557 580 722 918 975 1022 1074 1179 1383 1463 2908 2922 2968", "structure_Å": "C1 0.00 0.00 0.87; H2 -0.26 -0.87 1.50; H3 -1.75 -0.10 0.62; C4 0.19 1.31 1.63; H5 -0.64 1.49 2.33; H6 1.14 1.37 2.18; Mo(s) -1.35 0.38 -1.10; Si(s) 1.23 -0.55 -0.41; Si(s) -3.17 -1.04 -0.01; Si(s) 0.07 2.46 0.12"}}, "notes": ["No barrier was sought between the gas and its adsorbed state."], "doubts": ["Some of these results are doubtful; see the notes after them."], "notes_on_the_results": {"doubts": ["The top moves distant atoms of the slab by up to 0.43 Å, so its energy may include a change of the face itself."]}, "run_times": ["a search for a fragment's poses with the learned potential PET-MAD (90 atoms): 191 s on 16 vCPUs (AMD EPYC).", "a search for a step's saddles with the learned potential PET-MAD (90 atoms): 940 s on 16 vCPUs (AMD EPYC).", "rev-vdW-DF2 search for a saddle and its ends in our DFT code, with the learned potential PET-MAD choosing the steps (90 atoms): 973 s on 16 vCPUs (AMD EPYC).", "rev-vdW-DF2 relaxation of a slab in our DFT code (84 atoms): 23 s on 16 vCPUs (AMD EPYC).", "rev-vdW-DF2 single point on a slab in our DFT code, with a search for lower electronic states, 3 runs (84 to 90 atoms): 16 to 325 s each on 16 vCPUs (AMD EPYC).", "r²SCAN+rVV10 single point on a slab in our DFT code, with a search for lower electronic states, 2 runs (84 to 90 atoms): 92 to 184 s each on 16 vCPUs (AMD EPYC).", "optB88-vdW single point on a slab in our DFT code, with a search for lower electronic states, 2 runs (84 to 90 atoms): 29 to 51 s each on 16 vCPUs (AMD EPYC).", "RPBE single point on a slab in our DFT code, with a search for lower electronic states, 2 runs (84 to 90 atoms): 41 to 55 s each on 16 vCPUs (AMD EPYC, Intel Xeon).", "searches for saddles and their ends with a learned potential, and not DFT (90 atoms): 33 s on one shared H100.", "rev-vdW-DF2 force constants of an adsorbate by finite differences in our DFT code (90 atoms): 511 s on 16 vCPUs (AMD EPYC)."]}